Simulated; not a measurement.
{"formula": "BaMgO2", "space_group": "P3_121", "property": "piezoelectric response", "method": {"name": "r²SCAN, from the Berry phases and stresses of strained cells, the Born charges and the vibrations at Γ, at 0 K", "program": "dft", "known_error": "In our tests of r²SCAN on three crystals like wurtzite, d₃₃ was 2 to 20% from the measured one, and a soft crystal's coefficients, or those whose electrons' and atoms' parts largely cancel, can be much further off."}, "notes": ["The coefficients are the independent ones of one domain, in Voigt's notation, with x along a and y in the plane of a and b. e is for a held strain, and d for a free crystal. Both change sign in the inverted crystal.", "The remaining notes are on the crystal's structure and ground state.", "The gap in r²SCAN is typically 20 to 30% too narrow, by our tests."], "structure": {"cell": {"a": 5.901, "c": 6.753}, "sites": [["Ba", "3a", 0.3453, 0, "1/3"], ["Mg", "3b", 0.4248, 0, "5/6"], ["O", "6c", 0.1308, 0.702, 0.9599]], "relaxed_in": "r²SCAN", "starting_structure": "a calculated one from the Materials Project"}, "values": {"largest_longitudinal_e_C_per_m2": 0.62, "largest_longitudinal_d_pC_per_N": 8.0, "largest_shear_d_pC_per_N": 16.4, "size_of_hydrostatic_d_pC_per_N": 0.0, "largest_longitudinal_g_mV_m_per_N": 69.3, "largest_thickness_coupling_k2_percent": 2.5, "largest_shear_thickness_coupling_k2_percent": 8.9, "largest_clamped_film_e31f_C_per_m2": 0.95, "largest_harvesting_figure_GPa": 8.6, "e_C_per_m2": {"e11": 0.62, "e14": 0.2}, "d_pC_per_N": {"d11": 8.0, "d14": 5.6}, "elastic_constants_GPa": {"C11": 144, "C12": 64.1, "C13": 55.8, "C33": 140, "C44": 45.2, "C14": -3.4}}, "ground_state": {"method": "r²SCAN", "program": "dft", "energy_above_hull_meV_per_atom": 55, "magnetic_order": "none"}, "notes_on_the_results": {"notes": ["The longitudinal e is largest in size along a, at +0.62 C/m². Of that, −0.20 comes from the electrons with the atoms held, and +0.82 from the atoms' shifts, to which the vibration at 165 cm⁻¹ (48% O, 31% Ba and 20% Mg, by kinetic energy) gives +0.56.", "A plate's most nearly longitudinal thickness vibration has a coupling k² of up to 2.5%, with the plate's normal along a. Along it, the static permittivity with the cell held is 11.7, and the stiffness against stretching is 144 GPa. A shear thickness vibration's k² is up to 8.9%, with the normal along (x, y, z) = (0.00, 0.98, 0.18). Its motion is along (x, y, z) = (1.00, 0.00, 0.00), with an e of 0.63 C/m² in size and a stiffness at zero field of 38.9 GPa. The static permittivity along that normal is 11.8.", "In a film that its substrate holds in the plane, the transverse coefficient e₃₁,f, which is the charge on its faces for a stretch in the plane, is up to 0.95 C/m² in size, with the film's normal along a. With that normal, e₃₁,f is −0.95 C/m² for a stretch along (x, y, z) = (0.00, 0.96, −0.29), against −0.17 for one across that. Of the −0.95, +0.27 comes from the electrons with the atoms held, and −1.22 from the atoms' shifts, to which the vibration at 165 cm⁻¹ (48% O, 31% Ba and 20% Mg, by kinetic energy) gives −0.83. The harvesting figure e₃₁,f²/ε is up to 8.6 GPa, with the normal along a, where the film's relative permittivity is 12.0.", "In size, the largest longitudinal d is 8.0 pC/N, along a. The largest voltage coefficient g of a plate with electrodes on its faces, which is d over the free crystal's permittivity, both along its normal, is 69.3 mV m/N, along a. The largest shear coefficient of any cut is 16.4 pC/N in size, with the field along (x, y, z) = (0.00, 0.99, 0.17), and the shear in a plane that contains the field. The crystal isn't polar, so an equal pressure on all sides gives no polarisation."]}, "run_times": {"this_property": ["r²SCAN DFPT Γ-point phonons, permittivity and Born charges with their ground state (12 atoms, 4×4×4 k-mesh, further k-points of its own for the field's response): 39 s on 4 vCPUs (AMD EPYC 9R45).", "r²SCAN single point with Berry-phase polarisation, 5 runs (12 atoms, 100 k-points): 12 to 19 s each on 4 vCPUs (AMD EPYC), summing to 85 s.", "Together these used 8.3 vCPU-minutes."]}}